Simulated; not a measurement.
{"formula": "TmFeO3", "space_group": "Pnma", "property": "infrared spectrum", "method": {"name": "r²SCAN+U (U = 2.5 eV on Fe), from the harmonic vibrations at Γ and the Born charges, with those charges from Berry phases, and with the electronic permittivity in HSE06", "program": "our DFT code", "known_error": "In our tests of r²SCAN on 200 measured infrared and Raman lines of 41 crystals, half of the frequencies were within 1.6% and nine in ten within 7%, soft ones worst, but no intensity was compared with a measurement; none of those tests used our PAW files with 4f in the core or was on a magnet."}, "notes": ["In our tests HSE06's electronic permittivity was 5% below the measured one in MnO, and 7 to 25% below PBEsol+U's in four oxides.", "By symmetry, the optical modes are 7Ag + 5B1g + 7B2g + 5B3g, seen in Raman spectra alone; 9B1u + 7B2u + 9B3u, seen in infrared spectra alone; and 8Au, seen in neither.", "Only a few kinds of bond are examined in naming a mode's motion, so it may also stretch others.", "The lines are at their harmonic, transverse frequencies. Stability away from Γ wasn't calculated. Intensities are areas, averaged over directions and for a mole of the formula as it's written. A relative one has the largest as 100, and is null where symmetry forbids the line. Brackets give the direction of the field that is absorbed. Only the main shares of the kinetic energy are given.", "The remaining notes are on the crystal's structure and ground state.", "Tm is calculated as trivalent, with its 4f electrons held in the core, so their moment and levels are left out. Its PAW file is pslibrary's, regenerated with an added f projector that was set by agreement with VASP.", "Tm's empty 4f level may really lie below the conduction band, and narrow the gap.", "In our tests on oxides, the gap in r²SCAN with a U missed measured ones by 0.5 eV on average, and was about as often too wide as too narrow.", "r²SCAN+U can choose the wrong magnetic order, or give one to a crystal that really has none."], "values": {"infrared_active_lines": 25, "strongest_line_cm-1": 326, "its_intensity_km_per_mol": 905, "total_intensity_km_per_mol": 4837, "highest_polar_longitudinal_frequency_cm-1": 680, "lines": [{"frequency_cm-1": 73, "symmetry": "Au", "relative_intensity": null, "raman_active": false, "kinetic_energy": "Tm 77%, O 15%"}, {"frequency_cm-1": 102, "symmetry": "B3u (∥ a)", "relative_intensity": 0, "raman_active": false, "kinetic_energy": "Tm 82%, Fe 15%"}, {"frequency_cm-1": 110, "symmetry": "B2g", "relative_intensity": null, "raman_active": true, "kinetic_energy": "Tm 97%"}, {"frequency_cm-1": 113, "symmetry": "Ag", "relative_intensity": null, "raman_active": true, "kinetic_energy": "Tm 98%"}, {"frequency_cm-1": 113, "symmetry": "B3g", "relative_intensity": null, "raman_active": true, "kinetic_energy": "Tm 94%"}, {"frequency_cm-1": 115, "symmetry": "B1u (∥ c)", "relative_intensity": 0, "raman_active": false, "kinetic_energy": "Tm 81%, Fe 16%"}, {"frequency_cm-1": 126, "symmetry": "B1g", "relative_intensity": null, "raman_active": true, "kinetic_energy": "Tm 84%, O 16%"}, {"frequency_cm-1": 136, "symmetry": "Ag", "relative_intensity": null, "raman_active": true, "kinetic_energy": "Tm 90%"}, {"frequency_cm-1": 144, "symmetry": "B2u (∥ b)", "relative_intensity": 30, "raman_active": false, "kinetic_energy": "O 60%, Tm 24%, Fe 16%"}, {"frequency_cm-1": 160, "symmetry": "Au", "relative_intensity": null, "raman_active": false, "kinetic_energy": "Fe 51%, O 31%, Tm 18%"}, {"frequency_cm-1": 163, "symmetry": "B2g", "relative_intensity": null, "raman_active": true, "kinetic_energy": "Tm 99%"}, {"frequency_cm-1": 169, "symmetry": "B2u (∥ b)", "relative_intensity": 0, "raman_active": false, "kinetic_energy": "Fe 85%"}, {"frequency_cm-1": 177, "symmetry": "B1u (∥ c)", "relative_intensity": 21, "raman_active": false, "kinetic_energy": "O 35%, Tm 34%, Fe 31%"}, {"frequency_cm-1": 197, "symmetry": "B3u (∥ a)", "relative_intensity": 2, "raman_active": false, "kinetic_energy": "Fe 56%, Tm 33%"}, {"frequency_cm-1": 205, "symmetry": "Au", "relative_intensity": null, "raman_active": false, "kinetic_energy": "Fe 90%"}, {"frequency_cm-1": 236, "symmetry": "Au", "relative_intensity": null, "raman_active": false, "kinetic_energy": "O 55%, Fe 45%"}, {"frequency_cm-1": 240, "symmetry": "B3u (∥ a)", "relative_intensity": 40, "raman_active": false, "kinetic_energy": "Fe 49%, O 49%"}, {"frequency_cm-1": 258, "symmetry": "B1g", "relative_intensity": null, "raman_active": true, "kinetic_energy": "O 89%"}, {"frequency_cm-1": 260, "symmetry": "B1u (∥ c)", "relative_intensity": 43, "raman_active": false, "kinetic_energy": "Fe 77%, O 21%"}, {"frequency_cm-1": 262, "symmetry": "B2u (∥ b)", "relative_intensity": 42, "raman_active": false, "kinetic_energy": "Fe 75%, O 24%"}, {"frequency_cm-1": 275, "symmetry": "Ag", "relative_intensity": null, "raman_active": true, "kinetic_energy": "O 91%"}, {"frequency_cm-1": 287, "symmetry": "B1u (∥ c)", "relative_intensity": 32, "raman_active": false, "kinetic_energy": "Fe 56%, O 40%"}, {"frequency_cm-1": 302, "symmetry": "B3u (∥ a)", "relative_intensity": 0, "raman_active": false, "kinetic_energy": "O 48%, Fe 39%"}, {"frequency_cm-1": 312, "symmetry": "Au", "relative_intensity": null, "raman_active": false, "kinetic_energy": "Fe 82%, O 17%"}, {"frequency_cm-1": 316, "symmetry": "B2u (∥ b)", "relative_intensity": 4, "raman_active": false, "kinetic_energy": "Fe 84%"}, {"frequency_cm-1": 317, "symmetry": "B3g", "relative_intensity": null, "raman_active": true, "kinetic_energy": "O 94%"}, {"frequency_cm-1": 326, "symmetry": "B3u (∥ a)", "relative_intensity": 100, "raman_active": false, "kinetic_energy": "Fe 52%, O 47%", "motion": "stretches Fe–O"}, {"frequency_cm-1": 336, "symmetry": "B2g", "relative_intensity": null, "raman_active": true, "kinetic_energy": "O 98%"}, {"frequency_cm-1": 340, "symmetry": "B1u (∥ c)", "relative_intensity": 0, "raman_active": false, "kinetic_energy": "Fe 50%, O 38%"}, {"frequency_cm-1": 348, "symmetry": "Ag", "relative_intensity": null, "raman_active": true, "kinetic_energy": "O 100%"}, {"frequency_cm-1": 352, "symmetry": "B3u (∥ a)", "relative_intensity": 1, "raman_active": false, "kinetic_energy": "O 53%, Fe 40%"}, {"frequency_cm-1": 364, "symmetry": "B2g", "relative_intensity": null, "raman_active": true, "kinetic_energy": "O 98%"}, {"frequency_cm-1": 365, "symmetry": "B1u (∥ c)", "relative_intensity": 23, "raman_active": false, "kinetic_energy": "O 66%, Fe 31%", "motion": "stretches Fe–O"}, {"frequency_cm-1": 368, "symmetry": "B2u (∥ b)", "relative_intensity": 69, "raman_active": false, "kinetic_energy": "O 85%", "motion": "stretches Fe–O"}, {"frequency_cm-1": 369, "symmetry": "B1g", "relative_intensity": null, "raman_active": true, "kinetic_energy": "O 98%"}, {"frequency_cm-1": 381, "symmetry": "Au", "relative_intensity": null, "raman_active": false, "kinetic_energy": "O 82%, Fe 16%", "motion": "stretches Fe–O"}, {"frequency_cm-1": 430, "symmetry": "B3g", "relative_intensity": null, "raman_active": true, "kinetic_energy": "O 100%", "motion": "stretches Fe–O"}, {"frequency_cm-1": 430, "symmetry": "B1u (∥ c)", "relative_intensity": 46, "raman_active": false, "kinetic_energy": "O 83%, Fe 16%", "motion": "stretches Fe–O"}, {"frequency_cm-1": 432, "symmetry": "Ag", "relative_intensity": null, "raman_active": true, "kinetic_energy": "O 100%", "motion": "stretches Fe–O"}, {"frequency_cm-1": 441, "symmetry": "B1g", "relative_intensity": null, "raman_active": true, "kinetic_energy": "O 100%", "motion": "stretches Fe–O"}, {"frequency_cm-1": 451, "symmetry": "B3u (∥ a)", "relative_intensity": 36, "raman_active": false, "kinetic_energy": "O 89%", "motion": "stretches Fe–O"}, {"frequency_cm-1": 451, "symmetry": "Ag", "relative_intensity": null, "raman_active": true, "kinetic_energy": "O 98%"}, {"frequency_cm-1": 480, "symmetry": "B3g", "relative_intensity": null, "raman_active": true, "kinetic_energy": "O 100%"}, {"frequency_cm-1": 484, "symmetry": "Au", "relative_intensity": null, "raman_active": false, "kinetic_energy": "O 95%", "motion": "stretches Fe–O"}, {"frequency_cm-1": 505, "symmetry": "B2u (∥ b)", "relative_intensity": 2, "raman_active": false, "kinetic_energy": "O 96%", "motion": "stretches Fe–O"}, {"frequency_cm-1": 507, "symmetry": "B2g", "relative_intensity": null, "raman_active": true, "kinetic_energy": "O 99%"}, {"frequency_cm-1": 514, "symmetry": "Ag", "relative_intensity": null, "raman_active": true, "kinetic_energy": "O 100%"}, {"frequency_cm-1": 527, "symmetry": "B2u (∥ b)", "relative_intensity": 17, "raman_active": false, "kinetic_energy": "O 98%", "motion": "stretches Fe–O"}, {"frequency_cm-1": 537, "symmetry": "B1u (∥ c)", "relative_intensity": 1, "raman_active": false, "kinetic_energy": "O 99%"}, {"frequency_cm-1": 540, "symmetry": "Au", "relative_intensity": null, "raman_active": false, "kinetic_energy": "O 98%", "motion": "stretches Fe–O"}, {"frequency_cm-1": 540, "symmetry": "B3u (∥ a)", "relative_intensity": 13, "raman_active": false, "kinetic_energy": "O 97%", "motion": "stretches Fe–O"}, {"frequency_cm-1": 553, "symmetry": "B3u (∥ a)", "relative_intensity": 0, "raman_active": false, "kinetic_energy": "O 86%"}, {"frequency_cm-1": 562, "symmetry": "B2g", "relative_intensity": null, "raman_active": true, "kinetic_energy": "O 100%"}, {"frequency_cm-1": 571, "symmetry": "B1u (∥ c)", "relative_intensity": 12, "raman_active": false, "kinetic_energy": "O 98%", "motion": "stretches Fe–O"}, {"frequency_cm-1": 606, "symmetry": "B1g", "relative_intensity": null, "raman_active": true, "kinetic_energy": "O 98%", "motion": "stretches Fe–O"}, {"frequency_cm-1": 639, "symmetry": "B2g", "relative_intensity": null, "raman_active": true, "kinetic_energy": "O 100%", "motion": "stretches Fe–O"}, {"frequency_cm-1": 655, "symmetry": "B3g", "relative_intensity": null, "raman_active": true, "kinetic_energy": "O 100%", "motion": "stretches Fe–O"}]}, "structure": {"cell": {"a": 5.558, "b": 7.574, "c": 5.207}, "sites": [["Tm", "4c", 0.0724, 0.25, 0.4781], ["Fe", "4a", 0, 0, 0], ["O", "4c", 0.4532, 0.25, 0.6227], ["O", "8d", 0.1934, 0.5626, 0.6898]], "relaxed_in": "r²SCAN+U (U = 2.5 eV on Fe)", "starting_structure": "a measured one from the Crystallography Open Database"}, "ground_state": {"method": "r²SCAN+U", "program": "our DFT code", "energy_above_hull_meV_per_atom": 0, "magnetic_order_without_4f_moments": "antiferromagnetic"}, "notes_on_the_results": {"notes": ["The Born charges, as means over directions and each element's atoms, are 3.78 for Tm, 3.93 for Fe and −2.57 for O. A line's dipole needn't follow from the mean Born charges, since their principal values run from −3.30 to −1.89 for O."]}, "run_times": {"this_property": ["Our DFT code, r²SCAN+U finite-difference Γ-point phonons with their ground state (20 atoms, 72 k-points, spin-polarised): 17 min on 16 vCPUs (Intel Xeon).", "Our DFT code, r²SCAN+U single point with Berry-phase polarisation, 18 runs (20 atoms, 144 k-points, spin-polarised): 46 s to 2.5 min each on 16 vCPUs, summing to 30 min.", "Our DFT code, HSE06 single point (20 atoms, 24 k-points, spin-polarised): 6.0 min on 16 vCPUs (Intel Xeon).", "Our DFT code, HSE06 DFPT permittivity and Born charges with their ground state (20 atoms, 24 k-points, spin-polarised): 7.7 min on 32 vCPUs (AMD EPYC).", "Together these used 18 vCPU-hours."]}}